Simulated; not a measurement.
{"formula": "ScCrTeO6", "space_group": "P-31c", "property": "lattice thermal conductivity", "of": {"temperature_K": 300}, "method": {"name": "the phonons' Boltzmann equation with three-phonon, four-phonon and isotope scattering but none by spins, and wave-like tunnelling between branches, on forces from r²SCAN+U", "program": "The DFT code, phono3py 4.13 and FourPhonon 1.3, with our own scripts for the force constants", "known_error": "In our test of r²SCAN near 300 K on 44 crystals that are bonded in three dimensions, it lay typically 13% above single crystals' measured values and 50% above polycrystals', and one in ten was off by a factor of 2. None of those was a metal or a magnet, or held hydrogen."}, "notes": ["The conductivity is a mean over directions, for the perfect lattice as it is at 0 K, whether or not that survives to this temperature.", "The force constants were fitted to the forces in 40 randomly displaced supercells, with Born charges found by perturbation theory with PBEsol+U, on the crystal as relaxed in that, with a U of 2.8 eV on Cr.", "The strongest bonds set the cubic forces' share, which says little of a loosely held atom.", "The carriers' medians are weighted by the heat that each mode carries, and that of the free path needn't be the product of the other two. These medians follow whichever modes still carry the heat, so more scattering can raise them.", "Branches are counted from the lowest at each wavevector.", "The phonons' mesh has 405 wavevectors, and a listed mode's share of the heat is that of all its equivalent wavevectors together. The modes nearest Γ also stand for the longer waves that the mesh misses, so their shares, and those of the lowest frequencies, depend on the mesh.", "Tunnelling between branches is in the conductivity, and is left out of the shares of the heat and of the medians.", "The crystal is taken as perfectly ordered, and any mixing of its elements on one kind of site, as in a solid solution, would usually lower the conductivity, and greatly if their masses differ widely.", "The heat capacity and the diffusivity too are the vibrations' alone.", "Wavevectors q are in the reciprocal axes of the conventional cell.", "The values leave out spin–orbit coupling.", "The remaining notes are on the crystal's structure and ground state.", "In our tests on oxides, the gap in r²SCAN with a U missed measured ones by 0.5 eV on average, and was about as often too wide as too narrow.", "r²SCAN+U can choose the wrong magnetic order, or give one to a crystal that really has none."], "values": {"conductivity_W_per_m_K": 14, "conductivity_by_axis_W_per_m_K": {"a": 16, "b": 16, "c": 11}, "isotopically_pure_conductivity_W_per_m_K": 14, "conductivity_in_100_nm_grains_W_per_m_K": 8.1, "conductivity_by_axis_within_one_100_nm_grain_W_per_m_K": {"a": 8.9, "b": 8.9, "c": 6.4}, "frequency_below_which_heat_is_carried_in_100_nm_grains_cm-1": {"50%": 114, "90%": 281}, "percent_of_heat_by_the_lowest_three_branches_in_100_nm_grains": 54, "lattice_thermal_diffusivity_mm2_per_s": 5.3, "isochoric_heat_capacity_MJ_per_m3_K": 2.65, "heat_carriers": {"median_free_path_nm": 61, "median_speed_km_per_s": 3.7, "median_lifetime_ps": 13, "percent_of_heat_capacity_that_carries_half_the_heat": 0.96}, "frequency_below_which_heat_is_carried_cm-1": {"50%": 82, "90%": 206}, "percent_of_heat_by_frequency_cm-1": {"0 to 50": 22, "50 to 100": 40, "100 to 150": 18, "150 to 200": 10, "200 to 250": 3, "250 to 300": 3, "over 300": 5}, "percent_of_heat_by_branch": {"1": 29, "2": 19, "3": 22, "4": 4, "5": 7, "6": 5, "7 to 54": 15}, "modes_that_carry_the_most_heat": [{"branch": 3, "at": "q = (1/9, 0, 0)", "equivalent_wavevectors": 6, "frequency_cm-1": 68, "speed_km_per_s": 7.8, "lifetime_ps": 34, "percent_of_heat": 8.5}, {"branch": 1, "at": "q = (1/9, 0, 1/5)", "equivalent_wavevectors": 12, "frequency_cm-1": 43, "speed_km_per_s": 3.8, "lifetime_ps": 76, "percent_of_heat": 7.3}, {"branch": 1, "at": "q = (1/9, 0, 0)", "equivalent_wavevectors": 6, "frequency_cm-1": 35, "speed_km_per_s": 4.1, "lifetime_ps": 70, "percent_of_heat": 4.9}, {"branch": 3, "at": "q = (1/9, 0, 1/5)", "equivalent_wavevectors": 12, "frequency_cm-1": 83, "speed_km_per_s": 7.0, "lifetime_ps": 13, "percent_of_heat": 4.4}, {"branch": 2, "at": "q = (1/9, 0, 1/5)", "equivalent_wavevectors": 12, "frequency_cm-1": 48, "speed_km_per_s": 4.2, "lifetime_ps": 26, "percent_of_heat": 3.0}, {"branch": 1, "at": "q = (1/9, 0, 2/5)", "equivalent_wavevectors": 12, "frequency_cm-1": 65, "speed_km_per_s": 3.6, "lifetime_ps": 40, "percent_of_heat": 2.8}, {"branch": 3, "at": "q = (0, 0, 1/5)", "equivalent_wavevectors": 2, "frequency_cm-1": 47, "speed_km_per_s": 6.3, "lifetime_ps": 55, "percent_of_heat": 2.7}, {"branch": 2, "at": "q = (2/9, −1/9, 1/5)", "equivalent_wavevectors": 6, "frequency_cm-1": 68, "speed_km_per_s": 3.8, "lifetime_ps": 64, "percent_of_heat": 2.5}], "heat_capacity_weighted_anharmonic_linewidth_percent_of_frequency": 0.85, "cubic_forces_at_classical_thermal_displacements_percent_of_harmonic": 13, "four_phonon_percent_of_heat_carrying_phonons_scattering": 2, "tunnelling_percent_of_conductivity": 2}, "structure": {"cell": {"a": 5.056, "c": 9.101}, "sites": [["Sc", "2b", 0, 0, 0], ["Cr", "2c", "1/3", "2/3", 0.25], ["Te", "2d", "2/3", "1/3", 0.25], ["O", "12i", 0.0085, 0.3537, 0.6341]], "relaxed_in": "r²SCAN+U (U = 1 eV on Cr)", "starting_structure": "a calculated one from the Open Quantum Materials Database"}, "ground_state": {"method": "r²SCAN+U", "program": "dft", "energy_above_hull_meV_per_atom": 21, "magnetic_order": "antiferromagnetic"}, "notes_on_the_results": {"notes": ["The forces are those of the antiferromagnetic state that was calculated, at 0 K. Its spins then have less symmetry than the crystal, so the fit averages the force constants over their domains, and misses the harmonic forces by 0.9%. Heat that the spins carry is left out, and so is their scattering of phonons. That scattering would lower the lattice's part, above all where the spins are disordered. In our test at 300 K, MnF₂, MnO and MnTe, and NiO and Fe₂O₃ with a U, came out at 0.7 to 1.4 times their measured conductivities, but Cr₂O₃ at 3.4 times.", "The conductivity would be 2% higher without four-phonon scattering, and unchanged in the relaxation-time approximation.", "Our own correction for the longest sound waves, which phono3py's mesh samples poorly, gives 15% of the conductivity.", "The grains' walls are taken to scatter every phonon. The conductivity in grains includes 0.29 W/(m K) of tunnelling, which was calculated again with the walls' scattering added to the modes' widths. The values by axis within one grain include tunnelling.", "By the fitted force constants, the lowest optical mode at Γ is 121 cm⁻¹, moving the atoms mostly perpendicular to c, with 50% of its kinetic energy on Te, 30% on O and 20% on Cr; and the lowest mode of the waves that double the cell, at A, is 77 cm⁻¹, moving the atoms mostly perpendicular to c, with 42% of its kinetic energy on Te, 29% on O, 17% on Cr and 12% on Sc. A mode can be low because its atoms are heavy, so these shares needn't show which atom is held most loosely.", "A separate calculation of its harmonic spectrum, by frozen waves, found no imaginary mode at its own wavevectors."]}, "run_times": {"this_property": ["Drawing of randomly displaced supercells: 3 s on 4 vCPUs (Intel Xeon).", "r²SCAN+U single point, 44 runs (spin-polarised): from 25 s (108 atoms, 3 k-points) to 1.7 min (180 atoms, 4 k-points) on 16 vCPUs (AMD EPYC), summing to 37 min.", "PBEsol+U single point (36 atoms, 24 k-points, spin-polarised): 29 s on 4 vCPUs (AMD EPYC).", "PBEsol+U single point (36 atoms, 90 k-points, spin-polarised): 25 s on 16 vCPUs (AMD EPYC).", "PBEsol+U relaxation (36 atoms, 24 k-points, spin-polarised, 5 steps): 22 s on 16 vCPUs (AMD EPYC).", "PBEsol+U single point with band energies, 3 runs (36 atoms, 90 k-points, spin-polarised): from 25 s (bands at 20 k-points) to 45 s (bands at 47 k-points) on 16 vCPUs (AMD EPYC), summing to 97 s.", "PBEsol+U DFPT permittivity and Born charges with their ground state (36 atoms, 45 k-points, further k-points of its own for the field's response, spin-polarised): 2.3 min on 16 vCPUs (AMD EPYC).", "phono3py and FourPhonon, phonon Boltzmann transport with three-phonon scattering and randomly sampled four-phonon processes, after a fit of force constants to given forces (18 atoms, 405 three-phonon q-points): 5.2 min on 16 vCPUs (AMD EPYC).", "Together these used 12 vCPU-hours."]}}